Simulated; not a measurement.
{"formula": "Tl2Te3", "space_group": "C2/c", "property": "Seebeck coefficient against doping and temperature", "of": {"carriers": "holes"}, "method": {"name": "Boltzmann equation at a constant relaxation time, on HSE06's bands with spin–orbit coupling, as our own script fitted them to its levels and r²SCAN's", "program": "The DFT code and BoltzTraP2 26.3.1", "known_error": "In our tests on 16 doped crystals with gaps under 1 eV in r²SCAN, it missed 66 measured coefficients by 20 μV/K in the median, and nine in ten by under 70."}, "notes": ["BoltzTraP2 interpolated the bands from 646 k-points that symmetry leaves distinct, and misses further points near the edges by about 7 meV.", "Each mass is that of one parabolic band with as many holes and the same conductivity or Seebeck coefficient. Those are of the holes alone, and count the undoped crystal's own among them.", "The values without an axis are for grains of all orientations side by side. In so low a symmetry the axes are the conductivity's principal ones, which are found anew at each doping and temperature.", "While one sign of carrier conducts, the coefficient depends on how the relaxation time changes with energy, and not on its length. The second set of values has scattering in proportion to the density of states, which in doped crystals missed measurements by more, nearly always falling short, and sometimes had the wrong sign.", "Doping only moves the Fermi level in the static crystal's bands, which is crude at 10²¹ per cm³. Phonon drag and polarons are left out, and whether the crystal can be so doped or so heated isn't calculated.", "The remaining notes are on the crystal's structure and ground state.", "Without spin–orbit coupling, a narrow gap in r²SCAN+rVV10 of a compound of Sb, Te, Hg or Tl can be too wide as well as too narrow.", "With spin–orbit coupling a gap in r²SCAN+rVV10 is usually too narrow, so it needn't be nearer the real one than the gap without."], "caution": "Some of these results are doubtful; see the notes after them.", "values": {"net_doping_per_cm3": [1e+18, 1e+19, 1e+20, 1e+21], "seebeck_coefficient_microvolt_per_K": {"300 K": [466, 274, 128, 61], "600 K": [597, 416, 237, 98], "900 K": [-89, 427, 297, 127]}, "seebeck_coefficient_with_scattering_by_density_of_states_microvolt_per_K": {"300 K": [396, 207, 51, 9], "600 K": [467, 306, 123, 16], "900 K": [-292, 241, 186, 43]}, "seebeck_coefficient_by_axis_microvolt_per_K": {"best conducting": {"300 K": [469, 276, 124, 60], "600 K": [604, 412, 234, 96], "900 K": [-168, 457, 294, 123]}, "second": {"300 K": [461, 270, 132, 67], "600 K": [601, 422, 246, 105], "900 K": [41, 432, 306, 135]}, "third": {"300 K": [464, 273, 134, 56], "600 K": [572, 416, 238, 96], "900 K": [-100, 342, 298, 131]}}, "conductivity_over_relaxation_time_1e18_per_ohm_m_s": {"300 K": [0.062, 0.61, 5.4, 35], "600 K": [0.048, 0.47, 4.3, 30], "900 K": [0.17, 0.37, 3.3, 25]}, "conductivity_over_relaxation_time_by_axis_1e18_per_ohm_m_s": {"best conducting": {"300 K": [0.11, 1.1, 9.7, 59], "600 K": [0.083, 0.81, 7.5, 51], "900 K": [0.22, 0.62, 5.7, 42]}, "second": {"300 K": [0.042, 0.41, 3.5, 26], "600 K": [0.032, 0.32, 3.0, 22], "900 K": [0.15, 0.26, 2.4, 19]}, "third": {"300 K": [0.035, 0.34, 3.1, 20], "600 K": [0.028, 0.27, 2.5, 17], "900 K": [0.12, 0.23, 1.9, 15]}}, "undoped_seebeck_coefficient_microvolt_per_K": {"600 K": -292, "900 K": -250}, "undoped_seebeck_coefficient_with_scattering_by_density_of_states_microvolt_per_K": {"600 K": -486, "900 K": -350}, "undoped_seebeck_coefficient_by_axis_microvolt_per_K": {"best conducting": {"600 K": -483, "900 K": -367}, "second": {"600 K": -340, "900 K": -30}, "third": {"600 K": 156, "900 K": -256}}, "undoped_conductivity_over_relaxation_time_1e18_per_ohm_m_s": {"600 K": 0.0099, "900 K": 0.19}, "undoped_conductivity_over_relaxation_time_by_axis_1e18_per_ohm_m_s": {"best conducting": {"600 K": 0.015, "900 K": 0.27}, "second": {"600 K": 0.0077, "900 K": 0.15}, "third": {"600 K": 0.0072, "900 K": 0.14}}, "undoped_carriers_of_each_sign_per_cm3": {"600 K": 6e+16, "900 K": 1.4e+18}, "fermi_level_below_the_valence_band_top_eV": {"300 K": [-0.07, -0.01, 0.08, 0.22], "600 K": [-0.22, -0.1, 0.03, 0.2], "900 K": [-0.36, -0.23, -0.05, 0.17]}, "conductivity_mass_in_electron_masses": {"300 K": [0.46, 0.46, 0.52, 0.81], "600 K": [0.6, 0.61, 0.65, 0.94], "900 K": [0.81, 0.81, 0.85, 1.1]}, "seebeck_mass_in_electron_masses": {"300 K": [0.81, 0.83, 1.1, 2.1], "600 K": [1.2, 1.3, 1.4, 1.8], "900 K": [1.5, 1.5, 1.6, 1.6]}, "highest_power_factor_over_relaxation_time_1e10_W_per_m_K2_s": {"300 K": 17, "600 K": 34, "900 K": 45}, "doping_at_that_power_factor_per_cm3": {"300 K": 5e+20, "600 K": 5e+20, "900 K": 5e+20}, "seebeck_coefficient_at_that_power_factor_microvolt_per_K": {"300 K": 88, "600 K": 142, "900 K": 171}, "with_a_coefficient_of_at_least_100_microvolt_per_K": {"highest_power_factor_over_relaxation_time_1e10_W_per_m_K2_s": {"300 K": 16}, "doping_at_that_power_factor_per_cm3": {"300 K": 3e+20}, "seebeck_coefficient_at_that_power_factor_microvolt_per_K": {"300 K": 101}}, "gap_of_these_bands_eV": 0.68}, "structure": {"cell": {"a": 13.274, "b": 6.563, "c": 7.997, "beta": 106.7}, "sites": [["Tl", "8f", 0.107, 0.1559, 0.4493], ["Te", "4e", 0, 0.6389, 0.25], ["Te", "8f", 0.1822, 0.3557, 0.0786]], "relaxed_in": "r²SCAN+rVV10", "starting_structure": "a calculated one from the Materials Project"}, "ground_state": {"method": "r²SCAN+rVV10", "program": "dft", "energy_above_hull_meV_per_atom": 0, "magnetic_order": "none"}, "notes_on_the_results": {"notes": ["The bands are r²SCAN's, corrected by a fit to HSE06's own levels at 36 k-points. Near the edges the fit misses a point that is left out of it by about 6 meV, on average.", "The bands have a gap of 0.68 eV, against a gap of 0.53 eV in r²SCAN with spin–orbit coupling. HSE06 was made self-consistent on a thin k-mesh, which can widen a narrow gap by about 0.05 eV.", "Within 0.3 eV of their top, the valence bands have maxima at a point near k = (0.07, 0, 0.13) (2 valleys), at a point near k = (0.25, 0.42, −0.06) (4 valleys, 0.17 eV lower) and at a point near k = (0, 0.3, 0) (2 valleys, 0.28 eV lower). Here k is in the reciprocal axes of the conventional cell. Valleys with a barrier of under 15 meV between them count as one.", "The undoped crystal's own electrons and holes change the coefficient by 10 μV/K or more up to 10¹⁸ per cm³ at 600 K and up to 10¹⁹ at 900 K, and the second set's often at heavier doping and lower temperature too. Those values, of which some even have their sign reversed, hang on the gap, and on giving electrons and holes the same relaxation time.", "The undoped values hang on the gap, and the coefficient above all on the assumption that electrons and holes have the same relaxation time. At 600 K they hold only for a perfect crystal, since a real one's defects can outnumber so few carriers. At 300 K the gap is too wide for the sums to give them.", "The highest power factor is sought among the dopings of 10¹⁷ to 10²¹ per cm³ that give the coefficient the carriers' own sign, and leave the Fermi level within 0.5 eV of the gap. At 300 K its coefficient is under 100 μV/K in size, so the carriers' own conduction of heat would leave a poor thermoelectric.", "The remaining notes are on the crystal's structure and ground state.", "Only estimates put some other structures of this formula higher, so one may still be lower. They rest partly on a stored DFT result in the DFT code's r²SCAN, shifted by a fit to the scale of the DFT code's r²SCAN+rVV10, and partly on a structure that a learned potential relaxed, and DFT didn't."]}, "run_times": {"this_property": ["r²SCAN single point, 2 runs (10 atoms): 7 s (30 k-points) and 18 s (120 k-points) on 4 vCPUs (AMD EPYC).", "r²SCAN single point with band energies, 3 runs (10 atoms, 72 k-points): from 10 s (bands at 58 k-points) to 13 s (bands at 113 k-points) on 16 vCPUs (AMD EPYC), summing to 33 s.", "r²SCAN single point with band energies (10 atoms, 72 k-points, bands at 15 k-points): 18 s on 4 vCPUs (AMD EPYC).", "r²SCAN+SOC single point with band energies, 11 runs (10 atoms, 72 k-points): from 15 s (bands at 6 k-points) to 57 s (bands at 101 k-points) on 16 vCPUs (AMD EPYC), summing to 6.7 min.", "Gaussian-process model of a hybrid's correction to the bands, 3 runs: 2 to 3 s each on 4 vCPUs (AMD EPYC), summing to 8 s.", "HSE06+SOC single point with band energies, 3 runs (10 atoms, 15 k-points, light settings): from 65 s (bands at 12 k-points) to 71 s (bands at 9 k-points) on 32 vCPUs (AMD EPYC), summing to 3.4 min.", "BoltzTraP2, band interpolation and Boltzmann transport (10 atoms, 9 bands, 646 irreducible k-points): 23 s on 4 vCPUs (AMD EPYC).", "BoltzTraP2, band interpolation and search for valleys (10 atoms, 9 bands, 646 irreducible k-points): 18 s on 4 vCPUs (AMD EPYC).", "Together these used 3.8 vCPU-hours."]}}